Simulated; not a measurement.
{"formula": "La2GeS5", "space_group": "Pbam", "property": "orbital make-up of the electronic states", "method": {"name": "r²SCAN, with Löwdin's projections of the states", "program": "our DFT code", "known_error": "In our tests on 61 crystals, our DFT code and VASP agreed within 0.05 eV on a centre and 1 point on a share nine times in ten, but another choice of orbitals often changes a share by 10 to 60% of itself, and typically moves a centre by 0.1 eV, or by 0.3 for an early metal's d and 0.7 for a metal's p."}, "notes": ["Our DFT code projects the states on free atoms' orbitals, made orthogonal by Löwdin's method, and our own script averages over energy, so counts and shares are approximate.", "A shell's centre is the mean energy of the middle 80% of its filled states, over all its element's atoms, and its marks are the means around their 10% and 90% points. Its count includes its share of the bonds, so a formally empty shell has one too.", "Energies are from the Fermi level, and states are counted down to −12 eV, or −17 for La 5d, Ge 4s, Ge 4p and S 3p. A shell may have gaps between its marks, so its centre is a mean and needn't be a level. Weight in a distant band can pull a mark far out, and the centre too.", "Densities of states are of both spins, and are converged to about 5%, except beside narrow peaks and in dips. Those at the Fermi level are averaged over about 0.1 eV, so beside a steep edge they take in its tail.", "The rest of the states lies in shells that aren't named, such as most elements' outer s, or in no orbital, as between the atoms. Most metals' empty p shells aren't projected on, so their neighbours' counts and shares take in part of that weight.", "The d shell of La is wide enough to take in part of the neighbours' states, so its weight in the filled states and at the Fermi level can be too high.", "The f shell of La is empty in the free atom, so its count is mixed in from other states, and its weight in the filled states and at the Fermi level depends much on the projection."], "caution": "The crystal's structure or ground state is in some doubt; see the notes after the results.", "values": {"filled_shells": {"La 5d": {"electrons_per_atom": 1.8, "centre_eV": null, "lower_mark_eV": null, "upper_mark_eV": -1.8}, "La 4f": {"electrons_per_atom": 0.2, "centre_eV": -2.09, "lower_mark_eV": -4.1, "upper_mark_eV": -0.7}, "Ge 4s": {"electrons_per_atom": 1.3, "centre_eV": -9.15, "lower_mark_eV": -14.0, "upper_mark_eV": -5.4}, "Ge 4p": {"electrons_per_atom": 2.1, "centre_eV": null, "lower_mark_eV": null, "upper_mark_eV": -2.2}, "S 3p": {"electrons_per_atom": 4.6, "centre_eV": -2.76, "lower_mark_eV": -5.2, "upper_mark_eV": -1.1}}, "states_at_the_fermi_level_per_eV_per_atom": 0.043, "mean_states_per_eV_per_atom_in_ranges_from_the_fermi_level": {"−1.5 to 0 eV": 0.36, "−0.3 to 0 eV": 0.14, "0 to 0.3 eV": 0.032, "0 to 1.5 eV": 0.18}, "shares_at_the_fermi_level_percent": {"S 3p": 85, "Ge 4s": 4, "Ge 4p": 3, "La 4f": 3, "La 5d": 2, "the rest": 4}, "states_at_the_fermi_level_per_eV_per_atom_of_its_element": {"La 5d": 0.003, "La 4f": 0.005, "Ge 4s": 0.013, "Ge 4p": 0.01, "S 3p": 0.059}}, "structure": {"cell": {"a": 8.007, "b": 11.087, "c": 3.938}, "sites": [["La", "4g", 0.0925, 0.3294, 0], ["Ge", "2b", 0, 0, 0.5], ["S", "2d", 0, 0.5, 0.5], ["S", "4g", 0.1824, 0.0607, 0], ["S", "4h", 0.1249, 0.8031, 0.5]], "relaxed_in": "r²SCAN", "starting_structure": "a guess, made by putting other elements into another crystal's structure, and relaxing or resizing it with learned potentials"}, "ground_state": {"method": "r²SCAN", "program": "our DFT code", "energy_above_hull_meV_per_atom": 120, "magnetic_order": "none"}, "notes_on_the_results": {"notes": ["Part of La 5d lies far down, among the s bands, which pull its lower mark down to −12.5 eV, and can pull its centre too, which comes out at −4.15 eV, so neither is given as a value.", "Part of Ge 4p lies far down, among the s bands, which pull its lower mark down to −13.0 eV, and can pull its centre too, which comes out at −6.12 eV, so neither is given as a value.", "Within 1.5 eV of the Fermi level the density of states, per eV and atom and averaged over about 0.1 eV, is highest (0.65) at −1.20 eV. Within 1.5 eV of the Fermi level it is lowest (0.026) at +0.10 eV.", "The remaining notes are on the crystal's structure and ground state.", "The crystal lies 120 meV per atom above another structure of this formula, a measured one (COD 2107098) in space group P2_1/c.", "The ground state's bands, in r²SCAN, touch or overlap only slightly, and that functional can close a real gap."]}, "run_times": {"this_property": ["Our DFT code, r²SCAN single point with density of states (16 atoms, 180 k-points, 816-point k-mesh for the density of states): 48 s on 16 vCPUs (Intel Xeon)."]}}